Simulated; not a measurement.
{"formula": "FePt", "space_group": "Cm", "property": "relaxed structure and formation energy", "method": {"name": "r²SCAN", "program": "our DFT code", "known_error": "On magnetic metals in our tests, it missed measured formation enthalpies by 0.08 eV per atom and volumes by 2% on average. Its competing phases and elements may have used any of our builds. Put on one zero, their energies agreed within 0.13 meV per atom in nine of ten, but about one magnetic run in fifty ended in another state."}, "notes": ["A learned potential took the relaxation's first steps, and DFT finished it. No distortion of lower symmetry was looked for, except any that an order of spins or orbitals brings, so the crystal may be unstable against one.", "The values with spin–orbit coupling rest on a further run, with no atom moved and the spins started along c. All the others leave it out. In our tests on six compounds, our DFT code and VASP differed by 0.01 eV per atom on average in the coupling's effect on the formation energy.", "The hull is built from a list of measured and predicted phases of these elements, in the same method. Most of those were relaxed by a learned potential and then loosely by DFT, which in a few left the potential's cell as it was.", "In our tests the cohesive energies of 22 transition metals missed by 0.4 eV per atom on average, and a compound carries its elements' errors in proportion.", "The states at the Fermi level are averaged over about 0.1 eV.", "A label such as Fe1 counts that element's sites, in the structure's order.", "The formation energy is relative to ferromagnetic bcc Fe and fcc Pt.", "r²SCAN puts the magnetic metals Cr, Fe and Co too low in energy beside many of their compounds, so one that has been made can seem unstable, most of all where that element is among its competing phases. In our tests, the formation energies of CoSb, Co₂P, Zr₂Co, HfCo₂, FeGe, FeSi and Cr₃Si lay about 0.1 to 0.2 eV per atom above measured ones, but those of Pt's alloys with Cr or Fe (CrPt₃, FePt, FePt₃ and Fe₃Pt) lay about as far below.", "r²SCAN can give a metal moments that are too large, or that the real one lacks, and can choose the wrong order."], "structure": {"cell": {"a": 9.942, "b": 2.737, "c": 6.52, "beta": 108.26}, "sites": [["Fe", "2a", 0, 0, 0], ["Fe", "2a", 0.0537, 0, 0.5939], ["Fe", "2a", 0.3751, 0, 0.287], ["Pt", "2a", 0.3463, 0, 0.673], ["Pt", "2a", 0.6493, 0, 0.3269], ["Pt", "2a", 0.7181, 0, 0.942]], "relaxed_in": "r²SCAN", "before_relaxation": {"source": "a calculated one from the Alexandria database", "space_group": "Cm", "cell": {"a": 9.924, "b": 2.738, "c": 6.49, "beta": 106.57}, "sites": [["Fe", "2a", 0, 0, 0], ["Fe", "2a", 0.0619, 0, 0.5767], ["Fe", "2a", 0.3887, 0, 0.2586], ["Pt", "2a", 0.3571, 0, 0.6605], ["Pt", "2a", 0.6674, 0, 0.3161], ["Pt", "2a", 0.7174, 0, 0.9194]]}}, "values": {"formation_energy_eV_per_atom": -0.25, "energy_above_hull_meV_per_atom": 92, "cohesive_energy_eV_per_atom": 5.42, "band_gap_eV": 0.0, "states_at_fermi_level_per_eV_per_atom": 0.63, "unenhanced_sommerfeld_coefficient_mJ_per_K2_per_mol_of_atoms": 1.48, "density_g_per_cm3": 14.84, "volume_Å3_per_atom": 14.04, "magnetic_order": "ferromagnetic", "kind_of_order_is_decided_in_this_method": true, "net_moment_μB_per_formula_unit": 3.53, "formation_energy_with_spin_orbit_eV_per_atom": -0.235, "band_gap_with_spin_orbit_eV": 0.0, "states_at_fermi_level_with_spin_orbit_per_eV_per_atom": 0.63, "dimensions_of_bonding": 3, "is_polar": true, "nearest_neighbours_Å": {"Fe–Pt": 2.58, "Fe–Fe": 2.61}, "neighbours": {"Fe1": "7 Pt at 2.58 to 2.71 Å and 5 Fe (2 at 2.74, 1 at 2.86 and 2 at 2.89 Å) [anticuboctahedron]", "Fe2": "5 Fe (2 at 2.61, 2 at 2.74 and 1 at 2.86 Å) and 7 Pt at 2.62 to 2.79 Å [anticuboctahedron]", "Fe3": "6 Fe (2 at 2.61, 2 at 2.74 and 2 at 2.89 Å) and 6 Pt at 2.62 to 2.71 Å [anticuboctahedron]", "Pt1": "6 Fe at 2.59 to 2.79 Å and 6 Pt (2 at 2.74, 2 at 2.82 and 2 at 2.83 Å) [anticuboctahedron]", "Pt2": "7 Fe at 2.58 to 2.71 Å and 5 Pt (2 at 2.74, 1 at 2.80 and 2 at 2.83 Å) [anticuboctahedron]", "Pt3": "7 Fe (2 at 2.68, 2 at 2.69 and 3 at 2.71 Å) and 5 Pt (2 at 2.74, 1 at 2.80 and 2 at 2.82 Å) [anticuboctahedron]"}, "lowest_mixture_of_other_formulas": [{"formula": "Fe3Pt2", "space_group": "P4/mmm", "share_of_atoms": 0.556, "formation_energy_eV_per_atom": -0.271, "structure_is_by_analogy": true}, {"formula": "Fe3Pt5", "space_group": "Cmmm", "share_of_atoms": 0.444, "formation_energy_eV_per_atom": -0.318, "structure_is_from": "Alexandria"}], "energy_above_that_mixture_meV_per_atom": 42}, "measured": ["Measured on PtFe (P4/mmm): band gap 0 eV (metallic, no gap).", "Measured on PtFe (tetraferroplatinum, tetragonal, P4/mmm): density 15.16 g/cm³.", "Measured on PtFe (tetraferroplatinum, P4/mmm): density 15.07 g/cm³.", "Measured on PtFe (P4/mmm): density 15.5 g/cm³ (equiatomic permanent-magnet alloy).", "Measured on FePt (P4/mmm): formation enthalpy -45.9 kJ/mol (give or take 0.02).", "Measured on FePt (L1_0, P4/mmm): saturation moment per atom 1.7 μB (approximate value, magnetometry).", "Measured on FePt (P4/mmm): saturation moment per atom 1.7 μB (magnetization).", "Measured on FePt (P4/mmm): volume 13.70 Å³/atom (diffraction).", "Measured on FePt (P4/mmm): volume 13.80 Å³/atom (diffraction)."], "notes_on_the_results": {"notes": ["The crystal lies 92 meV per atom above another structure of this formula, a measured one (COD 1540807) in space group P4/mmm. That structure has a formation energy of −0.341 eV per atom and 13.9 Å³ per atom, and is listed with 2 atoms in its primitive cell. On its own mesh of k-points, that structure's gap is zero in r²SCAN."]}, "run_times": {"relaxation_and_ground_state": ["The learned potential PET-OMat, first guess at the structure, which DFT may not use (6 atoms): 8 s on 4 vCPUs (Intel Xeon).", "Our DFT code, r²SCAN single point, 9 runs (6 atoms): from 13 s (120 k-points, spin-polarised) to 42 s (480 k-points, spin-polarised, light settings) on 4 vCPUs (Intel Xeon), summing to 4.6 min.", "Our DFT code, r²SCAN single point, 22 runs (spin-polarised): from 12 s (12 atoms, 240 k-points, light settings) to 50 s (6 atoms, 1,120 k-points) on 16 vCPUs, summing to 9.9 min.", "Our DFT code, r²SCAN relaxation, 4 runs (spin-polarised): from 51 s (6 atoms, 480 k-points, 8 steps) to 64 s (12 atoms, 220 k-points, 10 steps) on 16 vCPUs, summing to 3.8 min.", "Our DFT code, r²SCAN single point with band energies, 2 runs (6 atoms, 1,120 k-points, bands at 388 k-points, spin-polarised): 58 to 78 s each on 16 vCPUs (Intel Xeon).", "Our DFT code, r²SCAN single point with density of states (6 atoms, 240 k-points, 1,920-point k-mesh for the density of states, spin-polarised): 32 s on 16 vCPUs (Intel Xeon).", "Our DFT code, r²SCAN+SOC single point with density of states (6 atoms, 240 k-points, 1,920-point k-mesh for the density of states): 2.3 min on 16 vCPUs (Intel Xeon).", "Together these used 5.3 vCPU-hours."]}}